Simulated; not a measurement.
{"formula": "Mg2PbBi2", "space_group": "P-3m1", "property": "relaxed structure and formation energy", "method": {"name": "r²SCAN+rVV10", "program": "dft"}, "notes": ["A learned potential took the relaxation's first steps, and DFT finished it. No distortion of lower symmetry was looked for, except any that an order of spins or orbitals brings, so the crystal may be unstable against one.", "The hull is built from a list of measured and predicted phases of these elements, in the same method. Most of those were relaxed by a learned potential and then loosely by DFT, which in a few left the potential's cell as it was.", "Without spin–orbit coupling, which lowers free atoms of Tl, Pb, Bi and Po, the cohesive energy is too high.", "The formation energy is relative to hcp Mg, fcc Pb and rhombohedral Bi.", "Our list of phases has no other structure of this formula, so none was compared.", "Without spin–orbit coupling, the gap in r²SCAN+rVV10 of a compound of Pb, Bi or Po can be far wider than the real one, as it is in PbTe and Bi₂Te₃.", "With spin–orbit coupling a gap in r²SCAN+rVV10 is usually too narrow, so it needn't be nearer the real one than the gap without."], "caution": "Some of these results are doubtful; see the notes after them.", "values": {"formation_energy_eV_per_atom": -0.216, "energy_above_hull_meV_per_atom": 0, "cohesive_energy_eV_per_atom": 2.58, "band_gap_eV": 0.61, "gap_is_direct": true, "least_direct_gap_eV": 0.61, "density_g_per_cm3": 7.28, "volume_Å3_per_atom": 30.73, "magnetic_order": "none", "formation_energy_with_spin_orbit_eV_per_atom": -0.168, "band_gap_with_spin_orbit_eV": 0.0, "states_at_fermi_level_with_spin_orbit_per_eV_per_atom": null, "dimensions_of_bonding": 3, "is_polar": false, "nearest_neighbours_Å": {"Mg–Bi": 2.94, "Pb–Bi": 3.35}, "neighbours": {"Mg": "4 Bi (3 at 2.94 and 1 at 2.97 Å) and 3 Mg at 3.42 Å", "Pb": "6 Bi at 3.35 Å [octahedron]", "Bi": "4 Mg (3 at 2.94 and 1 at 2.97 Å) and 3 Pb at 3.35 Å"}, "shortest_distances_of_other_pairs_Å": {"Mg–Pb": 3.97}, "lowest_mixture_of_other_formulas": [{"formula": "Mg3Bi2", "space_group": "P-3m1", "share_of_atoms": 0.667, "formation_energy_eV_per_atom": -0.31, "structure_is_from": "the Materials Project"}, {"formula": "Pb", "share_of_atoms": 0.2}, {"formula": "Bi", "share_of_atoms": 0.133}], "energy_above_that_mixture_meV_per_atom": -9}, "structure": {"cell": {"a": 4.805, "c": 7.684}, "sites": [["Mg", "2d", "1/3", "2/3", 0.3697], ["Pb", "1a", 0, 0, 0], ["Bi", "2d", "1/3", "2/3", 0.756]], "relaxed_in": "r²SCAN+rVV10", "before_relaxation": {"source": "a calculated one, made by putting other elements into a structure from the Materials Project or the Crystallography Open Database and relaxing it with the learned potential PET-OMat", "space_group": "P-3m1", "cell": {"a": 4.847, "c": 7.91}, "sites": [["Mg", "2d", "1/3", "2/3", 0.3734], ["Pb", "1a", 0, 0, 0], ["Bi", "2d", "1/3", "2/3", 0.7568]]}}, "notes_on_the_results": {"notes": ["The values with spin–orbit coupling rest on a further run, with no atom moved. All the others leave it out. In our tests on four compounds of Pb, formation energies lay 0.12 eV per atom below measured enthalpies on average without the coupling, and 0.03 below with it. Its states at the Fermi level have no value with spin–orbit coupling, since the mesh of k-points doesn't resolve so few.", "With a gap as narrow as this crystal's, r²SCAN+rVV10 can put the wrong valley lowest, as it does in Ge.", "The relaxed crystal is itself among the listed phases, one from our own calculations.", "No moments survive from a start with parallel spins.", "The band gap is direct, at A.", "With spin–orbit coupling any gap is at most 0.04 eV."], "on_the_method": {"known_error": "On compounds with a large volume per atom in our tests, it missed measured formation enthalpies by 0.06 eV per atom and volumes by 1.7% on average. Its competing phases and elements may have used any of our builds. Put on one zero, their energies agreed within 0.13 meV per atom in nine of ten, but about one magnetic run in fifty ended in another state."}}, "run_times": {"relaxation_and_ground_state": ["The learned potential PET-MAD, first guess at the structure, which DFT may not use (5 atoms): 13 s on 4 vCPUs (AMD EPYC).", "r²SCAN+rVV10 single point, 3 runs (5 atoms): from 4 s (288 k-points) to 14 s (75 k-points, spin-polarised) on 4 vCPUs, summing to 26 s.", "r²SCAN+rVV10 relaxation (5 atoms, 144 k-points, 5 steps): 6 s on 4 vCPUs (AMD EPYC).", "r²SCAN+rVV10 single point with band energies, 2 runs (5 atoms, 196 k-points): 9 s (bands at 125 k-points) and 9 s (bands at 19 k-points) on 4 vCPUs.", "r²SCAN+rVV10+SOC single point with band energies (5 atoms, 100 k-points, bands at 9 k-points): 16 s on 4 vCPUs (Intel Xeon).", "r²SCAN+rVV10+SOC single point with density of states (5 atoms, 144 k-points, 1,152-point k-mesh for the density of states): 49 s on 16 vCPUs (Intel Xeon).", "Together these used 18 vCPU-minutes."]}}